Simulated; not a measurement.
{"series": "Guests on Te's site in GeTe (R3m)", "what_changes": "the guest", "about": "These values are gathered from the members' own records, and the series may have further members that aren't given here. A pair of members is compared in the methods that have both. The methods disagree on it if two put it in opposite orders, each by more than any stated margin, and it's otherwise too close to tell if one is within that margin. Signs are counted likewise. A percentage is null where the mean size is within the margin. Agreement between methods doesn't show that they're right.", "quantities": [{"quantity": "the donor level, at which it stops being positive, in eV below the conduction-band bottom", "methods_and_checks": ["Each member is one guest atom in a supercell at one k-point, corrected for the cell's size, and usually by a larger cell in r²SCAN, which in narrow gaps has four. With VASP its structures were searched for in PBEsol and relaxed in r²SCAN, with rVV10 where that is named. The hybrids HSE06 and DD-RSH-CAM, in our DFT code, start mainly from those and from each other's, and r²SCAN's levels are set against HSE06's band edges, so the three aren't independent. Spin–orbit coupling is left out. Where an element has several sites, members may be on different ones. A value that isn't settled is left out, and the members' own records have further doubts. On 104 measured levels r²SCAN was 14% of the gap off on average, which passed our mark. It missed on 3d metals on a site and in Ge. On 105 measured levels HSE06 was 13% of the gap off on average, which passed our mark. It missed on 3d metals on a site, on interstitials and in Ge. On 98 measured levels DD-RSH-CAM was 16% of the gap off on average, which passed our mark. It missed on 3d metals on a site, on interstitials, in Ge, on single acceptors, on interstitial hydrogen and on 3d metals. The tests of the method as it's run here weren't blind: the calculation, and our rules for which values count, were refined after results on those cases had been seen, though nothing was fitted to them. In earlier blind tests against measurement, all three passed our mark on hydrogen and missed it on single donors, and r²SCAN passed it on 3d metals and missed it on single acceptors. A level in the gap is never negative, so the tally of signs says nothing here."], "members": [{"member": "H", "note": "It is (+1/−1) in r²SCAN+rVV10 and HSE06. A spread carrier makes it less sure in HSE06. None is counted, though there may be one, in DD-RSH-CAM.", "r²SCAN+rVV10": 0.66, "HSE06": 0.7}, {"member": "B", "note": "None was found in each method."}, {"member": "C", "note": "None is counted, though there may be one, in each method."}, {"member": "N", "note": "None is counted, though there may be one, in each method."}, {"member": "F", "note": "It is (+1/−1) in each method.", "r²SCAN+rVV10": 0.24, "HSE06": 0.21, "DD-RSH-CAM": 0.13}, {"member": "Si", "note": "None is counted, though there may be one, in each method."}, {"member": "S", "note": "None was found in each method."}, {"member": "Cl", "note": "A hydrogen-like model gives it in each method.", "r²SCAN+rVV10": 0.0, "HSE06": 0.0, "DD-RSH-CAM": 0.0}, {"member": "As", "note": "None was found in each method."}, {"member": "Se", "note": "None was found in each method."}, {"member": "Br", "note": "A hydrogen-like model gives it in each method.", "r²SCAN+rVV10": 0.0, "HSE06": 0.0, "DD-RSH-CAM": 0.0}, {"member": "Sn", "note": "None was found in each method."}, {"member": "Sb", "note": "None was found in each method."}, {"member": "I", "note": "A hydrogen-like model gives it in each method.", "r²SCAN+rVV10": 0.0, "HSE06": 0.0, "DD-RSH-CAM": 0.0}, {"member": "Bi", "note": "None was found in each method."}], "agreement": {"margin": 0.05, "all methods": {"on_each_member's_sign": {"agree": 2, "disagree": 0, "too_close_to_tell": 3}, "on_each_pair's_order": {"agree": 7, "disagree": 0, "too_close_to_tell": 3}}, "HSE06 against r²SCAN+rVV10": {"on_each_member's_sign": {"agree": 2, "disagree": 0, "too_close_to_tell": 3}, "on_each_pair's_order": {"agree": 7, "disagree": 0, "too_close_to_tell": 3}, "mean_difference": 0.002, "mean_absolute_difference_as_percent_of_the_mean_size": 7.8, "mean_absolute_difference_in_changes_between_members_as_percent_of_their_mean_size": 9.0}, "DD-RSH-CAM against r²SCAN+rVV10": {"on_each_member's_sign": {"agree": 1, "disagree": 0, "too_close_to_tell": 3}, "on_each_pair's_order": {"agree": 3, "disagree": 0, "too_close_to_tell": 3}, "mean_difference": -0.0275, "mean_absolute_difference_as_percent_of_the_mean_size": 45.8, "mean_absolute_difference_in_changes_between_members_as_percent_of_their_mean_size": 45.8}}}, {"quantity": "the acceptor level, at which it turns negative, in eV above the valence-band top", "methods_and_checks": ["Each member is one guest atom in a supercell at one k-point, corrected for the cell's size, and usually by a larger cell in r²SCAN, which in narrow gaps has four. With VASP its structures were searched for in PBEsol and relaxed in r²SCAN, with rVV10 where that is named. The hybrids HSE06 and DD-RSH-CAM, in our DFT code, start mainly from those and from each other's, and r²SCAN's levels are set against HSE06's band edges, so the three aren't independent. Spin–orbit coupling is left out. Where an element has several sites, members may be on different ones. A value that isn't settled is left out, and the members' own records have further doubts. On 104 measured levels r²SCAN was 14% of the gap off on average, which passed our mark. It missed on 3d metals on a site and in Ge. On 105 measured levels HSE06 was 13% of the gap off on average, which passed our mark. It missed on 3d metals on a site, on interstitials and in Ge. On 98 measured levels DD-RSH-CAM was 16% of the gap off on average, which passed our mark. It missed on 3d metals on a site, on interstitials, in Ge, on single acceptors, on interstitial hydrogen and on 3d metals. The tests of the method as it's run here weren't blind: the calculation, and our rules for which values count, were refined after results on those cases had been seen, though nothing was fitted to them. In earlier blind tests against measurement, all three passed our mark on hydrogen and missed it on single donors, and r²SCAN passed it on 3d metals and missed it on single acceptors. A level in the gap is never negative, so the tally of signs says nothing here."], "members": [{"member": "H", "note": "It is (+1/−1) in r²SCAN+rVV10 and HSE06. A hydrogen-like model gives it in DD-RSH-CAM. A spread carrier makes it less sure in HSE06.", "r²SCAN+rVV10": 0.06, "HSE06": 0.02, "DD-RSH-CAM": 0.0}, {"member": "B", "note": "A hydrogen-like model gives it in each method.", "r²SCAN+rVV10": 0.0, "HSE06": 0.0, "DD-RSH-CAM": 0.0}, {"member": "C", "note": "A hydrogen-like model gives it in each method.", "r²SCAN+rVV10": 0.0, "HSE06": 0.0, "DD-RSH-CAM": 0.0}, {"member": "N", "note": "A hydrogen-like model gives it in each method.", "r²SCAN+rVV10": 0.0, "HSE06": 0.0, "DD-RSH-CAM": 0.0}, {"member": "F", "note": "It is (+1/−1) in each method.", "r²SCAN+rVV10": 0.48, "HSE06": 0.51, "DD-RSH-CAM": 0.41}, {"member": "Si", "note": "A hydrogen-like model gives it in each method.", "r²SCAN+rVV10": 0.0, "HSE06": 0.0, "DD-RSH-CAM": 0.0}, {"member": "S", "note": "None was found in each method."}, {"member": "Cl", "note": "None was found in each method."}, {"member": "As", "note": "A hydrogen-like model gives it in each method.", "r²SCAN+rVV10": 0.0, "HSE06": 0.0, "DD-RSH-CAM": 0.0}, {"member": "Se", "note": "None was found in each method."}, {"member": "Br", "note": "None was found in each method."}, {"member": "Sn", "note": "A hydrogen-like model gives it in r²SCAN+rVV10 and DD-RSH-CAM. A spread carrier makes it less sure in HSE06.", "r²SCAN+rVV10": 0.0, "HSE06": 0.03, "DD-RSH-CAM": 0.0}, {"member": "Sb", "note": "A hydrogen-like model gives it in each method.", "r²SCAN+rVV10": 0.0, "HSE06": 0.0, "DD-RSH-CAM": 0.0}, {"member": "I", "note": "None is counted, though there may be one, in each method."}, {"member": "Bi", "note": "A hydrogen-like model gives it in each method.", "r²SCAN+rVV10": 0.0, "HSE06": 0.0, "DD-RSH-CAM": 0.0}], "agreement": {"margin": 0.05, "all methods": {"on_each_member's_sign": {"agree": 1, "disagree": 0, "too_close_to_tell": 9}, "on_each_pair's_order": {"agree": 9, "disagree": 0, "too_close_to_tell": 36}}, "HSE06 against r²SCAN+rVV10": {"on_each_member's_sign": {"agree": 1, "disagree": 0, "too_close_to_tell": 9}, "on_each_pair's_order": {"agree": 9, "disagree": 0, "too_close_to_tell": 36}, "mean_difference": 0.002, "mean_absolute_difference_as_percent_of_the_mean_size": 18.5, "mean_absolute_difference_in_changes_between_members_as_percent_of_their_mean_size": 17.7}, "DD-RSH-CAM against r²SCAN+rVV10": {"on_each_member's_sign": {"agree": 1, "disagree": 0, "too_close_to_tell": 9}, "on_each_pair's_order": {"agree": 9, "disagree": 0, "too_close_to_tell": 36}, "mean_difference": -0.013, "mean_absolute_difference_as_percent_of_the_mean_size": 24.1, "mean_absolute_difference_in_changes_between_members_as_percent_of_their_mean_size": 22.2}}}, {"quantity": "formation energy from the elements at 0 K, with the Fermi level in mid-gap, in eV", "methods_and_checks": ["The guest comes from its element at 0 K, and any atom that it replaces returns to its own, so no compound limits their chemical potentials. The Fermi level is in the middle of HSE06's gap, and each method has its own lowest charge there. The elements have r²SCAN's structures and magnetic orders in each method, but for weak moments and moves worth under 0.05 eV, and any change that r²SCAN found in a larger supercell is added in each. Unless it's noted otherwise, the r²SCAN and rev-vdW-DF2 values are VASP's, shifted by our DFT code's difference from it on single points in r²SCAN. The HSE06 value comes from the same code and supercells as its levels, with no dispersion forces. The rev-vdW-DF2 value comes from single points in VASP on r²SCAN's structures and spins, at each charge within 0.5 eV of the lowest in r²SCAN. HSE06's and rev-vdW-DF2's formation energies haven't been checked against measurements."], "members": [{"member": "B", "r²SCAN+rVV10": 2.21, "HSE06": 2.25, "rev-vdW-DF2": 2.03}, {"member": "C", "r²SCAN+rVV10": 3.04, "HSE06": 3.15, "rev-vdW-DF2": 2.94}, {"member": "N", "r²SCAN+rVV10": 1.33, "HSE06": 1.56, "rev-vdW-DF2": 1.36}, {"member": "F", "r²SCAN+rVV10": -1.48, "HSE06": -1.43, "rev-vdW-DF2": -1.37}, {"member": "Si", "r²SCAN+rVV10": 1.09, "HSE06": 1.12, "rev-vdW-DF2": 0.95}, {"member": "S", "r²SCAN+rVV10": -0.12, "HSE06": -0.04, "rev-vdW-DF2": -0.2}, {"member": "Cl", "r²SCAN+rVV10": -0.16, "HSE06": 0.09, "rev-vdW-DF2": -0.26}, {"member": "As", "r²SCAN+rVV10": 0.2, "HSE06": 0.23, "rev-vdW-DF2": 0.13}, {"member": "Se", "r²SCAN+rVV10": -0.2, "HSE06": -0.17, "rev-vdW-DF2": -0.25}, {"member": "Br", "r²SCAN+rVV10": 0.23, "HSE06": 0.27, "rev-vdW-DF2": 0.13}, {"member": "Sn", "r²SCAN+rVV10": 0.82, "HSE06": 0.92, "rev-vdW-DF2": 0.74}, {"member": "Sb", "r²SCAN+rVV10": 0.32, "HSE06": 0.35, "rev-vdW-DF2": 0.35}, {"member": "I", "r²SCAN+rVV10": 0.56, "HSE06": 0.59, "rev-vdW-DF2": 0.46}, {"member": "Bi", "r²SCAN+rVV10": 0.64, "HSE06": 0.68, "rev-vdW-DF2": 0.64}], "agreement": {"margin": 0.1, "all methods": {"on_each_member's_sign": {"agree": 12, "disagree": 0, "too_close_to_tell": 2}, "on_each_pair's_order": {"agree": 84, "disagree": 0, "too_close_to_tell": 7}}, "HSE06 against r²SCAN+rVV10": {"on_each_member's_sign": {"agree": 12, "disagree": 0, "too_close_to_tell": 2}, "on_each_pair's_order": {"agree": 85, "disagree": 0, "too_close_to_tell": 6}, "mean_difference": 0.0779, "mean_absolute_difference_as_percent_of_the_mean_size": 8.8, "mean_absolute_difference_in_changes_between_members_as_percent_of_their_mean_size": 5.9}, "rev-vdW-DF2 against r²SCAN+rVV10": {"on_each_member's_sign": {"agree": 14, "disagree": 0}, "on_each_pair's_order": {"agree": 84, "disagree": 0, "too_close_to_tell": 7}, "mean_difference": -0.0593, "mean_absolute_difference_as_percent_of_the_mean_size": 9.4, "mean_absolute_difference_in_changes_between_members_as_percent_of_their_mean_size": 7.0}}}, {"quantity": "its charge with the Fermi level in mid-gap", "methods_and_checks": ["Each member is one guest atom in a supercell at one k-point, corrected for the cell's size, and usually by a larger cell in r²SCAN, which in narrow gaps has four. With VASP its structures were searched for in PBEsol and relaxed in r²SCAN, with rVV10 where that is named. The hybrids HSE06 and DD-RSH-CAM, in our DFT code, start mainly from those and from each other's, and r²SCAN's levels are set against HSE06's band edges, so the three aren't independent. Spin–orbit coupling is left out. Where an element has several sites, members may be on different ones. A value that isn't settled is left out, and the members' own records have further doubts. On 104 measured levels r²SCAN was 14% of the gap off on average, which passed our mark. It missed on 3d metals on a site and in Ge. On 105 measured levels HSE06 was 13% of the gap off on average, which passed our mark. It missed on 3d metals on a site, on interstitials and in Ge. On 98 measured levels DD-RSH-CAM was 16% of the gap off on average, which passed our mark. It missed on 3d metals on a site, on interstitials, in Ge, on single acceptors, on interstitial hydrogen and on 3d metals. The tests of the method as it's run here weren't blind: the calculation, and our rules for which values count, were refined after results on those cases had been seen, though nothing was fitted to them. In earlier blind tests against measurement, all three passed our mark on hydrogen and missed it on single donors, and r²SCAN passed it on 3d metals and missed it on single acceptors. In the tallies, a charge of 0 or two equal charges count as too close to tell."], "members": [{"member": "B", "r²SCAN+rVV10": -3.0, "HSE06": -3.0, "DD-RSH-CAM": -3.0}, {"member": "C", "r²SCAN+rVV10": -2.0, "HSE06": -2.0, "DD-RSH-CAM": -2.0}, {"member": "N", "r²SCAN+rVV10": -1.0, "HSE06": -1.0, "DD-RSH-CAM": -1.0}, {"member": "F", "r²SCAN+rVV10": 1.0, "HSE06": 1.0, "DD-RSH-CAM": 1.0}, {"member": "Si", "r²SCAN+rVV10": -2.0, "HSE06": -2.0, "DD-RSH-CAM": -2.0}, {"member": "S", "r²SCAN+rVV10": 0.0, "HSE06": 0.0, "DD-RSH-CAM": 0.0}, {"member": "Cl", "r²SCAN+rVV10": 1.0, "HSE06": 1.0, "DD-RSH-CAM": 1.0}, {"member": "As", "r²SCAN+rVV10": -1.0, "HSE06": -1.0, "DD-RSH-CAM": -1.0}, {"member": "Se", "r²SCAN+rVV10": 0.0, "HSE06": 0.0, "DD-RSH-CAM": 0.0}, {"member": "Br", "r²SCAN+rVV10": 1.0, "HSE06": 1.0, "DD-RSH-CAM": 1.0}, {"member": "Sn", "r²SCAN+rVV10": -2.0, "HSE06": -2.0, "DD-RSH-CAM": -2.0}, {"member": "Sb", "r²SCAN+rVV10": -1.0, "HSE06": -1.0, "DD-RSH-CAM": -1.0}, {"member": "I", "r²SCAN+rVV10": 1.0, "HSE06": 1.0, "DD-RSH-CAM": 1.0}, {"member": "Bi", "r²SCAN+rVV10": -1.0, "HSE06": -1.0, "DD-RSH-CAM": -1.0}], "agreement": {"all methods": {"on_each_member's_sign": {"agree": 12, "disagree": 0, "too_close_to_tell": 2}, "on_each_pair's_order": {"agree": 75, "disagree": 0, "too_close_to_tell": 16}}, "HSE06 against r²SCAN+rVV10": {"on_each_member's_sign": {"agree": 12, "disagree": 0, "too_close_to_tell": 2}, "on_each_pair's_order": {"agree": 75, "disagree": 0, "too_close_to_tell": 16}, "mean_difference": 0.0, "mean_absolute_difference_as_percent_of_the_mean_size": 0.0, "mean_absolute_difference_in_changes_between_members_as_percent_of_their_mean_size": 0.0}, "DD-RSH-CAM against r²SCAN+rVV10": {"on_each_member's_sign": {"agree": 12, "disagree": 0, "too_close_to_tell": 2}, "on_each_pair's_order": {"agree": 75, "disagree": 0, "too_close_to_tell": 16}, "mean_difference": 0.0, "mean_absolute_difference_as_percent_of_the_mean_size": 0.0, "mean_absolute_difference_in_changes_between_members_as_percent_of_their_mean_size": 0.0}}}, {"quantity": "the distance from the guest to its nearest atom at that charge, in Å", "methods_and_checks": ["It is VASP's, in the first supercell, after a search in PBEsol, and wasn't checked against measurement. Each functional relaxes from the last one's structure, and stops once it's predicted to gain under 8 meV more (16 in r²SCAN, after its first step), so distances may be a few hundredths of an Å off its own minimum, or still the last one's."], "members": [{"member": "B", "r²SCAN+rVV10": 2.24}, {"member": "C", "r²SCAN+rVV10": 2.07}, {"member": "N", "r²SCAN+rVV10": 1.92}, {"member": "F", "r²SCAN+rVV10": 1.84}, {"member": "Si", "r²SCAN+rVV10": 2.54}, {"member": "S", "r²SCAN+rVV10": 2.47}, {"member": "Cl", "r²SCAN+rVV10": 2.57}, {"member": "As", "r²SCAN+rVV10": 2.58}, {"member": "Se", "r²SCAN+rVV10": 2.61}, {"member": "Br", "r²SCAN+rVV10": 2.91}, {"member": "Sn", "r²SCAN+rVV10": 2.73}, {"member": "Sb", "r²SCAN+rVV10": 2.75}, {"member": "I", "r²SCAN+rVV10": 3.03}, {"member": "Bi", "r²SCAN+rVV10": 2.81}]}]}